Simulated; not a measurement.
{"formula": "BaPd2InSn", "space_group": "P4/nmm", "property": "electric field gradients and quadrupole couplings", "method": {"name": "r²SCAN", "program": "our DFT code", "known_error": "In our tests on 74 crystals, 83 quadrupole couplings of various elements lay typically 10% from the measured ones, and within 25% four times in five, though small ones can be far off."}, "notes": ["The gradients are for atoms at rest. Vzz is the tensor's principal value of largest size. A coupling is the size of eQVzz/h, for the isotope's tabulated quadrupole moment Q (Stone, IAEA, INDC(NDS)-0833, 2021). A site's number counts its element's sites in the structure's order.", "Spin–orbit coupling is left out, which can move the gradients at and beside In and Sn. In our tests it moved some heavy elements' by next to nothing, and Bi's in Bi₂Se₃ by over half."], "caution": "Some of these results are doubtful; see the notes after them.", "values": {"sites": {"Ba": {"Vzz_1e21_V_per_m2": 1.57, "asymmetry": 0.0, "isotope": "137Ba", "quadrupole_coupling_size_MHz": 8.98, "highest_NQR_line_MHz": 4.49}, "Pd1": {"Vzz_1e21_V_per_m2": 5.21, "asymmetry": 0.0, "isotope": "105Pd", "quadrupole_coupling_size_MHz": 83.1, "highest_NQR_line_MHz": 24.9}, "Pd2": {"Vzz_1e21_V_per_m2": -2.97, "asymmetry": 0.0, "isotope": "105Pd", "quadrupole_coupling_size_MHz": 47.4, "highest_NQR_line_MHz": 14.2}, "In": {"Vzz_1e21_V_per_m2": 0.54, "asymmetry": 0.0, "Vzz_axis": "along c", "isotope": "115In", "quadrupole_coupling_size_MHz": 10.0, "highest_NQR_line_MHz": 1.67}, "Sn": {"Vzz_1e21_V_per_m2": -0.82, "asymmetry": 0.0}}}, "structure": {"origin_choice": 2, "cell": {"a": 4.765, "c": 10.845}, "sites": [["Ba", "2c", 0.25, 0.25, 0.2433], ["Pd", "2a", 0.75, 0.25, 0], ["Pd", "2c", 0.25, 0.25, 0.6322], ["In", "2b", 0.75, 0.25, 0.5], ["Sn", "2c", 0.25, 0.25, 0.8838]], "relaxed_in": "r²SCAN", "starting_structure": "a calculated one from the Open Quantum Materials Database"}, "ground_state": {"method": "r²SCAN", "program": "our DFT code", "energy_above_hull_meV_per_atom": 6, "magnetic_order": "none"}, "notes_on_the_results": {"notes": ["At In, a coarser mesh of k-points changes the gradient by 12%.", "By Löwdin's projections, In's p orbital along the axis of Vzz holds 0.67 electrons, and the two across it 0.66 each on average. These counts move charge from anions to cations, so they compare only between sites with like neighbours, and to about 0.03 electron. In our tests an imbalance of under 0.2 electron followed the gradient poorly.", "The gradient at Pd1 and Pd2 is what is left of large parts that cancel. In our repeats of gradients over 0.3 × 10²¹ V/m² that passed our other checks, our DFT code's and VASP's sizes differed by over a quarter at 3 of 36 sites of Pd and 12 of 55 of Pt.", "At Ba, Pd1, Pd2 and Sn, a coarser mesh of k-points may change the gradient by up to a quarter, or by 0.04 × 10²¹ V/m² where it is small."]}, "run_times": {"this_property": ["Our DFT code, r²SCAN single point with electric field gradients, 2 runs (10 atoms): 15 s (768 k-points) and 19 s (1,620 k-points) on 16 vCPUs (AMD EPYC).", "Our DFT code, r²SCAN single point (10 atoms, 384 k-points): 32 s on 4 vCPUs (AMD EPYC).", "Together these used 11 vCPU-minutes."]}}